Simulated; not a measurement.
{"formula": "Mg2MnSe3", "space_group": "Imm2", "property": "band gap and magnetic moments under pressure", "method": {"name": "r²SCAN+rVV10, from cells of slightly less and more volume with the shape and atoms relaxed, at 0 K", "program": "dft", "known_error": "In our tests of r²SCAN on nine mostly stiff crystals without moments, the gap's dE/d ln V was on average 1.0 eV from the measured one and its dE/dP 7 meV per GPa, though a soft crystal's error per GPa can be many times that, and those tests say nothing of a magnet's slopes."}, "notes": ["The remaining notes are on the crystal's structure and ground state.", "Without a U, the gap in r²SCAN+rVV10 of a compound with moments on an open d shell can be several times too narrow.", "r²SCAN+rVV10 can choose the wrong magnetic order, or give one to a crystal that really has none."], "values": {"gap_slope_with_pressure_meV_per_GPa": null, "gap_slope_with_log_volume_eV": null, "least_direct_gap_slope_with_log_volume_eV": -3.42, "log_moment_slope_with_log_volume": 0.1, "hydrostatic_bulk_modulus_GPa": 52.2}, "structure": {"cell": {"a": 4.164, "b": 12.519, "c": 5.9}, "sites": [["Mg", "4d", 0, 0.3338, 0], ["Mn", "2a", 0, 0, -0.0005], ["Se", "2b", 0, 0.5, 0.2555], ["Se", "4d", 0, 0.1653, 0.2475]], "relaxed_in": "r²SCAN+rVV10", "starting_structure": "a calculated one from the Alexandria database"}, "ground_state": {"method": "r²SCAN+rVV10", "program": "dft", "energy_above_hull_meV_per_atom": 32, "band_gap_eV": 2.8, "magnetic_order": "antiferromagnetic"}, "notes_on_the_results": {"notes": ["With 2% less and more volume (steps of 0.02 in ln V), and the shape and atoms relaxed, in the same magnetic order, the pressure changes by +1.09 and −1.00 GPa, which is a bulk modulus of 52.2 GPa. Each 1% of volume changes a by 0.34%, b by 0.34% and c by 0.33%.", "The r²SCAN+rVV10 gap changes by −12 meV when squeezed and by −64 meV when stretched. Those make no single slope, as the bottom of the conduction bands moves to another k-point when squeezed. The squeezed side alone gives a dE/d ln V of 0.59 eV and the stretched side −3.20, and neither counts as a result.", "The least direct gap changes by +69 meV when squeezed and by −68 meV when stretched, so its dE/d ln V is −3.42 eV and its dE/dP is 65.4 meV per GPa.", "The integral of the spin density's size, which is 0.81 μB per atom, changes by −0.21% when squeezed and by +0.20% when stretched, so d ln m/d ln V is 0.10."]}, "run_times": {"this_property": ["r²SCAN+rVV10 relaxation in a fixed cell, 9 runs (12 atoms, 147 k-points, spin-polarised): from 23 s (1 step) to 58 s (4 steps) on 16 vCPUs (AMD EPYC), summing to 5.0 min.", "r²SCAN+rVV10 single point with band energies, 3 runs (12 atoms, 147 k-points, spin-polarised): from 26 s to 33 s (both of those: bands at 51 k-points) on 16 vCPUs (AMD EPYC), summing to 91 s.", "Together these used 1.8 vCPU-hours."]}}